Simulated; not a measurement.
{"formula": "La2CuAu2", "space_group": "C2/m", "property": "optical response and colour of a metal", "method": {"name": "r²SCAN", "program": "dft", "known_error": "In our tests on 21 metals, its reflectance near 633 nm missed the measured one by 4 percentage points in the median, but by 19 to 28 in copper, TiN and AuAl₂, and in an earlier test by 38 in VN."}, "notes": ["The spectrum is that of independent particles, without local fields or spin–orbit coupling. The free electrons' damping isn't calculated, but taken as 0.1 eV. The transitions between bands are smeared by 0.1 eV, and their lifetimes, which would smooth peaks and dips, are left out.", "A reflectance is a flat surface's at normal incidence, and the colour is that of its mirror reflection in daylight. They and ε are means over polarisations. The film is free-standing and has that mean ε, and the sunlight is AM1.5G. The sphere is far smaller than the wavelength, and a value for a range is a mean over photon energy.", "r²SCAN puts the filled d bands of Cu and Au too high, so any transitions from them begin too low, in a true metal by some tenths of an eV. r²SCAN misplaces the f levels of La, so the transitions from or to them are unreliable.", "The lowest plasmon is taken as the first energy at which ε₁ rises through zero with an ε₂ under 2, or under 5 if that zero is sharp. The strongest peak of energy loss can lie far higher. Over 8 eV ε₁ often grazes zero, so the plasmon can be many eV wide, and another zero could have counted. Its energy hasn't been tested against measurement."], "values": {"unscreened_plasma_energy_of_free_electrons_eV": 3.33, "least_unscreened_plasma_energy_over_polarisations_eV": 2.89, "polarisation_of_plasmon_and_onset": "in the direction in which the crystal conducts best", "lowest_plasmon_eV": 11.52, "interband_onset_eV": null, "reflectance_percent": {"450 nm": 41, "550 nm": 56, "633 nm": 64, "650 nm": 64}, "permittivity_at_633_nm": {"ε1": -8.7, "ε2": 12}, "interband_ε2": {"0.5 eV": 82, "0.75 eV": 53, "1 eV": 44, "1.25 eV": 33, "1.5 eV": 21, "2 eV": 11, "3 eV": 7.7, "5 eV": 6.4}, "plasmonic_quality_−ε1/ε2_at_633_nm": 0.75, "colour_CIELAB": {"L*": 80, "a*": 2, "b*": 15, "C*": 15}, "sunlight_absorbed_by_an_opaque_piece_percent": 37, "daylight_through_a_10_nm_film_percent": 41, "width_of_hyperbolic_range_eV": 0.0, "absorption_of_a_small_sphere_in_water_um2_per_um3": {"400 to 700 nm": 28, "700 to 1350 nm": 4.8}, "mean_interband_ε2_from_800_to_2500_nm": 44}, "structure": {"cell": {"a": 11.109, "b": 4.291, "c": 11.619, "beta": 116.84}, "sites": [["La", "4i", 0.0385, 0, 0.3542], ["La", "4i", 0.1884, 0, 0.1117], ["Cu", "4i", 0.2781, 0, 0.6783], ["Au", "4i", 0.3574, 0, 0.4194], ["Au", "4i", 0.4749, 0, 0.1194]], "relaxed_in": "r²SCAN", "starting_structure": "a calculated one from the Alexandria database"}, "ground_state": {"method": "r²SCAN", "program": "dft", "energy_above_hull_meV_per_atom": 29, "magnetic_order": "none"}, "notes_on_the_results": {"notes": ["The free electrons' plasma energy is 3.33 eV (3.9 along b, 3.2 at 46° from c and 2.9 at 19° from a). The plasmon is given for light polarised in the direction in which the crystal conducts best. That polarisation's ε₁ first rises through zero at 4.10 eV, but with an ε₂ of 4.7 that is too damped to count as a plasmon. With such a loss a zero counts only if its width is under a fifth of its energy, and this one's width is 2.13 eV. The lowest zero that is sharp, or has little loss, is the plasmon at 11.52 eV.", "Up to 8 eV, the mean ε₂ of the transitions between bands has a local peak of 6.7 at 5.5 eV. For light polarised in the direction in which the crystal conducts best, the ε₂ of the transitions between bands is already over 1 at 0.3 eV, the lowest energy that is looked at, so no onset is given. A clear window, in which it stays under 1 just above the plasmon, is looked for only where the plasmon lies under 5 eV.", "At 633 nm, by axis, ε is −11 + 12i along b, −9.4 + 12i at 16° from a and −5.9 + 11i at 42° from c. Depending on the polarisation, the reflectance runs from 58 to 68%, a contrast of 10 points.", "The absorption of a small sphere of it in water has no strong, clear peak between 0.5 and 5 eV. The sphere's plasmon needs ε₁ near −3.5 and a small ε₂.", "From 2.79 eV to 3.82 eV, ε₁ is negative for one polarisation and positive for another, and that is the widest of several such stretches. But to count as hyperbolic it has to be larger in size than ε₂ in both, and no such range is 0.05 eV wide. Within that stretch it comes nearest at 3.08 eV, where ε is −1.9 + 7.5i along b and 1.7 + 7.5i at 7° from c."]}, "run_times": {"this_property": ["r²SCAN single point with independent-particle optics (10 atoms, 288 k-points, 144-point k-mesh for the optics, 199 bands, k·p interpolation between the k-points): 70 s on 16 vCPUs (AMD EPYC)."]}}